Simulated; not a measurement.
{"series": "one dangling bond's passivants (at H174, a dangling bond on N, backed by three Ga) in a stack of Si₃N₄ on the polar faces of GaN, by the passivant", "what_changes": "the passivant", "about": "These values are gathered from the members' own records, and the series may have further members that aren't given here. A pair of members is compared in the methods that have both. The methods disagree on it if two put it in opposite orders, each by more than any stated margin, and it's otherwise too close to tell if one is within that margin. Signs are counted likewise. A percentage is null where the mean size is within the margin. Agreement between methods doesn't show that they're right.", "quantities": [{"quantity": "the binding energy against the free atoms or radicals, in eV, with the Fermi level at mid-gap in GaN", "methods_and_checks": ["Plane-wave PAW DFT, with waves that fade out about a cutoff of 510 eV and end at 561, the one k-point (¼, ¼, ¼) and 0.01 eV of Gaussian smearing. The meta-GGA r²SCAN and the screened hybrid HSE06 each relaxed all the atoms, at a fixed lattice. The learned potential PET-MAD proposed the forms. Each defect is in its lowest held charge, and a group such as OH is whole unless a note says otherwise. A layer's band edges are calculated apart, in the same functional on a k-mesh, and lined up by the potential at its inner atoms. They are the bulk material's, and lack a thin layer's confinement, though a monolayer's are those of the lone sheet. A crystal's have r²SCAN's shift from spin–orbit coupling, which nothing else has, and a glass's lie in the tails of its bands. Against 10 measured activation energies of H₂'s reaction with dangling bonds and of the H's loss, with zero-point terms, HSE06 was 0.35 eV off on average (16% of their size). That missed our marks, but beat predicting no change between like cases. The others' mean misses were: HISS 0.36 eV (17%), r²SCAN 0.39 eV (18%). At the Si and Ge of a channel, its barriers counted from H₂ in the gas were on average 0.33 eV too low (21%), and its energies to free an H atom 0.48 eV too high (18%). Some of the measured barriers count from H₂ dissolved in the oxide, which could move that first error by 0.1 eV (6%) either way. Those are all in Si, SiGe, SiC or SiO₂, and no other material's, passivant's or step's energy was checked. r²SCAN's anharmonic X–H stretches were on average 2.6% from 12 measured ones, some of them on free surfaces. That failed our check, as it did no better between like cases than predicting no change. Against 10 measured levels of dangling bonds at Si and SiC under SiO₂, HSE06 was 0.58 eV off on average (28% of the gap). That failed our check, as it did no better between like cases than predicting no change. On Si its +1/0 levels were on average 0.31 eV too low (28%), and its 0/−1 levels 0.13 eV too high (12%). On SiC those of a C adatom over a second-layer C, which may not be the measured centre, were 2.01 eV too high (62%). On the hollow site, which was tried afterwards, its +1/0 level was 0.43 eV too low (13%), and its 0/−1 level 0.92 eV too high (28%). Against 46 measured levels of main-group defects in bulk crystals, placed in the middle of such stacks' channels, HSE06 gave a value for 43, and was 0.13 eV off on average (7% of the gap). That missed our marks, but beat predicting no change between like cases. Against 24 measured levels of transition metals placed likewise, HSE06 was 0.18 eV off on average (13% of the gap). That passed our check. Against 9 measured levels in insulators, which are less surely assigned, HSE06 gave a value for 7, and was 0.54 eV off on average (8% of the insulator's calculated gap), mostly too low. That missed our marks, but beat predicting no change between like cases. Against 36 measured valence offsets at insulators, HSE06 was 0.73 eV off on average (36% of their size), mostly too low. That missed our marks, but beat predicting no change between like cases. HSE06's isotropic hyperfine couplings were a median of 22% from 9 measured ones. That missed our marks, but beat predicting no change between like cases. For Si₃N₄ on the polar faces of GaN, the HSE06 barrier for holes from amorphous Si₃N₄ into GaN, at its (0001) face, is 0.10 eV (23%) over the median of 4 laboratories' measurements, which span 1.6 eV. For Si₃N₄ on the polar faces of GaN, the HSE06 barrier for holes from GaN into amorphous Si₃N₄, at its (000-1) face, is 0.51 eV (11% of the latter layer's calculated gap) under the median of 2 laboratories' measurements. At the nitride's K centre (a dangling bond on Si with three N behind it), HSE06 had the neutral's spin on that Si, as measured, at 6 of 6 sites, and the measured negative U at 2 of 6 sites (with no value at 1). The mean of its two levels was 1.22 eV too low (27% of the gap). This is no independent check. "], "members": [{"member": "F", "note": "At mid-gap HSE06 has the charge −1 when bare, and −1 with the passivant. The stack was built round an H atom at this site, so a larger passivant may have less room than one that was there as the insulator grew. In HSE06's charge −1 the passivant has left the defect's own atoms, and bonds to Si230. In HSE06's charge −2 the passivant has left the defect's own atoms, and bonds to Si230. With the passivant: In HSE06's charge −1 and −2 every held start rebonded, so that the defect left the site at which it was made, or spread into the glass. A level to a charge that stayed includes that rearrangement, which needn't be undone when the carrier returns. With the passivant: In r²SCAN charge 0 lies 0.77 eV lower, by its relaxation alone, once the defect has moved to a site nearby, which isn't counted here.", "HSE06": 2.4, "HISS": 2.45, "r²SCAN": 2.78}, {"member": "H", "note": "At mid-gap HSE06 has the charge −1 when bare, and 0 with the passivant.", "HSE06": 4.51, "HISS": 4.58, "r²SCAN": 4.35}, {"member": "OH", "note": "At mid-gap HSE06 has the charge −1 when bare, and 0 with the passivant. The stack was built round an H atom at this site, so a larger passivant may have less room than one that was there as the insulator grew. With the passivant: In r²SCAN charge 0 lies 0.57 eV lower, by its relaxation alone, once the defect has moved to a site nearby, which isn't counted here.", "HSE06": 1.8, "HISS": 1.75, "r²SCAN": 1.72}], "agreement": {"margin": 0.05, "all methods": {"on_each_member's_sign": {"agree": 3, "disagree": 0}, "on_each_pair's_order": {"agree": 3, "disagree": 0}}, "HISS against HSE06": {"on_each_member's_sign": {"agree": 3, "disagree": 0}, "on_each_pair's_order": {"agree": 3, "disagree": 0}, "mean_difference": 0.0233, "mean_absolute_difference_as_percent_of_the_mean_size": 2.0, "mean_absolute_difference_in_changes_between_members_as_percent_of_their_mean_size": 4.4}, "r²SCAN against HSE06": {"on_each_member's_sign": {"agree": 3, "disagree": 0}, "on_each_pair's_order": {"agree": 3, "disagree": 0}, "mean_difference": 0.0467, "mean_absolute_difference_as_percent_of_the_mean_size": 7.1, "mean_absolute_difference_in_changes_between_members_as_percent_of_their_mean_size": 19.9}}}, {"quantity": "the energy that passivation takes up, in eV, with atoms exchanged with their elements and the Fermi level at mid-gap in GaN", "methods_and_checks": ["Plane-wave PAW DFT, with waves that fade out about a cutoff of 510 eV and end at 561, the one k-point (¼, ¼, ¼) and 0.01 eV of Gaussian smearing. The meta-GGA r²SCAN and the screened hybrid HSE06 each relaxed all the atoms, at a fixed lattice. The learned potential PET-MAD proposed the forms. Each defect is in its lowest held charge, and a group such as OH is whole unless a note says otherwise. A layer's band edges are calculated apart, in the same functional on a k-mesh, and lined up by the potential at its inner atoms. They are the bulk material's, and lack a thin layer's confinement, though a monolayer's are those of the lone sheet. A crystal's have r²SCAN's shift from spin–orbit coupling, which nothing else has, and a glass's lie in the tails of its bands. Against 10 measured activation energies of H₂'s reaction with dangling bonds and of the H's loss, with zero-point terms, HSE06 was 0.35 eV off on average (16% of their size). That missed our marks, but beat predicting no change between like cases. The others' mean misses were: HISS 0.36 eV (17%), r²SCAN 0.39 eV (18%). At the Si and Ge of a channel, its barriers counted from H₂ in the gas were on average 0.33 eV too low (21%), and its energies to free an H atom 0.48 eV too high (18%). Some of the measured barriers count from H₂ dissolved in the oxide, which could move that first error by 0.1 eV (6%) either way. Those are all in Si, SiGe, SiC or SiO₂, and no other material's, passivant's or step's energy was checked. r²SCAN's anharmonic X–H stretches were on average 2.6% from 12 measured ones, some of them on free surfaces. That failed our check, as it did no better between like cases than predicting no change. Against 10 measured levels of dangling bonds at Si and SiC under SiO₂, HSE06 was 0.58 eV off on average (28% of the gap). That failed our check, as it did no better between like cases than predicting no change. On Si its +1/0 levels were on average 0.31 eV too low (28%), and its 0/−1 levels 0.13 eV too high (12%). On SiC those of a C adatom over a second-layer C, which may not be the measured centre, were 2.01 eV too high (62%). On the hollow site, which was tried afterwards, its +1/0 level was 0.43 eV too low (13%), and its 0/−1 level 0.92 eV too high (28%). Against 46 measured levels of main-group defects in bulk crystals, placed in the middle of such stacks' channels, HSE06 gave a value for 43, and was 0.13 eV off on average (7% of the gap). That missed our marks, but beat predicting no change between like cases. Against 24 measured levels of transition metals placed likewise, HSE06 was 0.18 eV off on average (13% of the gap). That passed our check. Against 9 measured levels in insulators, which are less surely assigned, HSE06 gave a value for 7, and was 0.54 eV off on average (8% of the insulator's calculated gap), mostly too low. That missed our marks, but beat predicting no change between like cases. Against 36 measured valence offsets at insulators, HSE06 was 0.73 eV off on average (36% of their size), mostly too low. That missed our marks, but beat predicting no change between like cases. HSE06's isotropic hyperfine couplings were a median of 22% from 9 measured ones. That missed our marks, but beat predicting no change between like cases. For Si₃N₄ on the polar faces of GaN, the HSE06 barrier for holes from amorphous Si₃N₄ into GaN, at its (0001) face, is 0.10 eV (23%) over the median of 4 laboratories' measurements, which span 1.6 eV. For Si₃N₄ on the polar faces of GaN, the HSE06 barrier for holes from GaN into amorphous Si₃N₄, at its (000-1) face, is 0.51 eV (11% of the latter layer's calculated gap) under the median of 2 laboratories' measurements. At the nitride's K centre (a dangling bond on Si with three N behind it), HSE06 had the neutral's spin on that Si, as measured, at 6 of 6 sites, and the measured negative U at 2 of 6 sites (with no value at 1). The mean of its two levels was 1.22 eV too low (27% of the gap). This is no independent check. "], "members": [{"member": "F", "note": "At mid-gap HSE06 has the charge −1 when bare, and −1 with the passivant. The stack was built round an H atom at this site, so a larger passivant may have less room than one that was there as the insulator grew. In HSE06's charge −1 the passivant has left the defect's own atoms, and bonds to Si230. In HSE06's charge −2 the passivant has left the defect's own atoms, and bonds to Si230. With the passivant: In HSE06's charge −1 and −2 every held start rebonded, so that the defect left the site at which it was made, or spread into the glass. A level to a charge that stayed includes that rearrangement, which needn't be undone when the carrier returns. With the passivant: In r²SCAN charge 0 lies 0.77 eV lower, by its relaxation alone, once the defect has moved to a site nearby, which isn't counted here.", "HSE06": -1.62, "HISS": -1.81, "r²SCAN": -1.92}, {"member": "H", "note": "At mid-gap HSE06 has the charge −1 when bare, and 0 with the passivant.", "HSE06": -2.25, "HISS": -2.32, "r²SCAN": -2.02}, {"member": "O in place of the N", "note": "At mid-gap HSE06 has the charge −1 when bare, and 0 with the passivant.", "HSE06": -4.07, "HISS": -4.14, "r²SCAN": -3.91}, {"member": "OH", "note": "At mid-gap HSE06 has the charge −1 when bare, and 0 with the passivant. The stack was built round an H atom at this site, so a larger passivant may have less room than one that was there as the insulator grew. With the passivant: In r²SCAN charge 0 lies 0.57 eV lower, by its relaxation alone, once the defect has moved to a site nearby, which isn't counted here.", "HSE06": -1.41, "HISS": -1.52, "r²SCAN": -1.27}, {"member": "S in place of the N", "note": "At mid-gap HSE06 has the charge −1 when bare, and 0 with the passivant. With the passivant: In HSE06's charge +2 every held start rebonded, so that the defect left the site at which it was made, or spread into the glass. A level to a charge that stayed includes that rearrangement, which needn't be undone when the carrier returns. ", "HSE06": -1.32, "HISS": -1.4, "r²SCAN": -1.03}, {"member": "Se in place of the N", "note": "At mid-gap HSE06 has the charge −1 when bare, and 0 with the passivant.", "HSE06": -0.5, "HISS": -0.57, "r²SCAN": -0.16}], "agreement": {"margin": 0.05, "all methods": {"on_each_member's_sign": {"agree": 6, "disagree": 0}, "on_each_pair's_order": {"agree": 15, "disagree": 0}}, "HISS against HSE06": {"on_each_member's_sign": {"agree": 6, "disagree": 0}, "on_each_pair's_order": {"agree": 15, "disagree": 0}, "mean_difference": -0.0983, "mean_absolute_difference_as_percent_of_the_mean_size": 5.3, "mean_absolute_difference_in_changes_between_members_as_percent_of_their_mean_size": 3.5}, "r²SCAN against HSE06": {"on_each_member's_sign": {"agree": 6, "disagree": 0}, "on_each_pair's_order": {"agree": 15, "disagree": 0}, "mean_difference": 0.143, "mean_absolute_difference_as_percent_of_the_mean_size": 13.1, "mean_absolute_difference_in_changes_between_members_as_percent_of_their_mean_size": 17.8}}}, {"quantity": "the level +1/0 with the passivant, in eV over the valence edge of GaN", "methods_and_checks": ["Plane-wave PAW DFT, with waves that fade out about a cutoff of 510 eV and end at 561, the one k-point (¼, ¼, ¼) and 0.01 eV of Gaussian smearing. The meta-GGA r²SCAN and the screened hybrid HSE06 each relaxed all the atoms, at a fixed lattice. The learned potential PET-MAD proposed the forms. Each defect is in its lowest held charge, and a group such as OH is whole unless a note says otherwise. A layer's band edges are calculated apart, in the same functional on a k-mesh, and lined up by the potential at its inner atoms. They are the bulk material's, and lack a thin layer's confinement, though a monolayer's are those of the lone sheet. A crystal's have r²SCAN's shift from spin–orbit coupling, which nothing else has, and a glass's lie in the tails of its bands. Against 10 measured activation energies of H₂'s reaction with dangling bonds and of the H's loss, with zero-point terms, HSE06 was 0.35 eV off on average (16% of their size). That missed our marks, but beat predicting no change between like cases. The others' mean misses were: HISS 0.36 eV (17%), r²SCAN 0.39 eV (18%). At the Si and Ge of a channel, its barriers counted from H₂ in the gas were on average 0.33 eV too low (21%), and its energies to free an H atom 0.48 eV too high (18%). Some of the measured barriers count from H₂ dissolved in the oxide, which could move that first error by 0.1 eV (6%) either way. Those are all in Si, SiGe, SiC or SiO₂, and no other material's, passivant's or step's energy was checked. r²SCAN's anharmonic X–H stretches were on average 2.6% from 12 measured ones, some of them on free surfaces. That failed our check, as it did no better between like cases than predicting no change. Against 10 measured levels of dangling bonds at Si and SiC under SiO₂, HSE06 was 0.58 eV off on average (28% of the gap). That failed our check, as it did no better between like cases than predicting no change. On Si its +1/0 levels were on average 0.31 eV too low (28%), and its 0/−1 levels 0.13 eV too high (12%). On SiC those of a C adatom over a second-layer C, which may not be the measured centre, were 2.01 eV too high (62%). On the hollow site, which was tried afterwards, its +1/0 level was 0.43 eV too low (13%), and its 0/−1 level 0.92 eV too high (28%). Against 46 measured levels of main-group defects in bulk crystals, placed in the middle of such stacks' channels, HSE06 gave a value for 43, and was 0.13 eV off on average (7% of the gap). That missed our marks, but beat predicting no change between like cases. Against 24 measured levels of transition metals placed likewise, HSE06 was 0.18 eV off on average (13% of the gap). That passed our check. Against 9 measured levels in insulators, which are less surely assigned, HSE06 gave a value for 7, and was 0.54 eV off on average (8% of the insulator's calculated gap), mostly too low. That missed our marks, but beat predicting no change between like cases. Against 36 measured valence offsets at insulators, HSE06 was 0.73 eV off on average (36% of their size), mostly too low. That missed our marks, but beat predicting no change between like cases. HSE06's isotropic hyperfine couplings were a median of 22% from 9 measured ones. That missed our marks, but beat predicting no change between like cases. For Si₃N₄ on the polar faces of GaN, the HSE06 barrier for holes from amorphous Si₃N₄ into GaN, at its (0001) face, is 0.10 eV (23%) over the median of 4 laboratories' measurements, which span 1.6 eV. For Si₃N₄ on the polar faces of GaN, the HSE06 barrier for holes from GaN into amorphous Si₃N₄, at its (000-1) face, is 0.51 eV (11% of the latter layer's calculated gap) under the median of 2 laboratories' measurements. At the nitride's K centre (a dangling bond on Si with three N behind it), HSE06 had the neutral's spin on that Si, as measured, at 6 of 6 sites, and the measured negative U at 2 of 6 sites (with no value at 1). The mean of its two levels was 1.22 eV too low (27% of the gap). This is no independent check. "], "members": [{"member": "OH", "note": "The stack was built round an H atom at this site, so a larger passivant may have less room than one that was there as the insulator grew. With the passivant: In r²SCAN charge 0 lies 0.57 eV lower, by its relaxation alone, once the defect has moved to a site nearby, which isn't counted here.", "HSE06": 0.4, "HISS": 0.77, "TASK": -0.14, "r²SCAN": -0.09}, {"member": "Se in place of the N", "HSE06": 1.03, "HISS": 1.35, "TASK": 0.56, "r²SCAN": 0.56}], "agreement": {"margin": 0.05, "HISS against HSE06": {"on_each_member's_sign": {"agree": 2, "disagree": 0}, "on_each_pair's_order": {"agree": 1, "disagree": 0}, "mean_difference": 0.345, "mean_absolute_difference_as_percent_of_the_mean_size": 48.3, "mean_absolute_difference_in_changes_between_members_as_percent_of_their_mean_size": 7.9}, "TASK against HSE06": {"on_each_member's_sign": {"agree": 1, "disagree": 1}, "on_each_pair's_order": {"agree": 1, "disagree": 0}, "mean_difference": -0.505, "mean_absolute_difference_as_percent_of_the_mean_size": 70.6, "mean_absolute_difference_in_changes_between_members_as_percent_of_their_mean_size": 11.1}, "r²SCAN against HSE06": {"on_each_member's_sign": {"agree": 1, "disagree": 1}, "on_each_pair's_order": {"agree": 1, "disagree": 0}, "mean_difference": -0.48, "mean_absolute_difference_as_percent_of_the_mean_size": 67.1, "mean_absolute_difference_in_changes_between_members_as_percent_of_their_mean_size": 3.2}}}]}